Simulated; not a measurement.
{"formula": "Sc3Pd12Sb", "space_group": "P4/mmm", "property": "Mössbauer parameters", "of": {"nucleus": "121Sb"}, "method": {"name": "r²SCAN", "program": "dft", "known_error": "In our tests its isomer shifts missed 16 measured ones by 0.5 mm/s on average, and its quadrupole couplings missed 83 measured ones of various elements, three of them Sb's, by 10% in the median."}, "notes": ["The parameters are for atoms at rest. Velocities are for the γ ray of 37.13 keV. The coupling is eQVzz, for the ground level's tabulated quadrupole moment Q of −543 mb (Stone, IAEA, INDC(NDS)-0833, 2021).", "The isomer shift is against InSb, from the density at the nucleus by a straight line that is fitted to the measured shifts of 16 sites. In our tests that line put InSb itself at +0.47 mm/s, and not at zero. How well it ranks similar crystals hasn't been tested.", "Spin–orbit coupling is left out, which can move the gradients at and beside Sb. In our tests it moved some heavy elements' by next to nothing, and Bi's in Bi₂Se₃ by over half."], "values": {"sites": {"Sb": {"isomer_shift_mm_per_s": 0.42, "quadrupole_coupling_mm_per_s": -1.08, "Vzz_1e21_V_per_m2": 2.46, "asymmetry": 0, "Vzz_axis": "along c"}}}, "structure": {"cell": {"a": 3.989, "c": 15.896}, "sites": [["Sc", "1a", 0, 0, 0], ["Sc", "2g", 0, 0, 0.2459], ["Pd", "1c", 0.5, 0.5, 0], ["Pd", "1d", 0.5, 0.5, 0.5], ["Pd", "2h", 0.5, 0.5, 0.2509], ["Pd", "4i", 0, 0.5, 0.1247], ["Pd", "4i", 0, 0.5, 0.3744], ["Sb", "1b", 0, 0, 0.5]], "relaxed_in": "r²SCAN", "starting_structure": "a calculated one from the Alexandria database"}, "ground_state": {"method": "r²SCAN", "program": "dft", "energy_above_hull_meV_per_atom": 3, "magnetic_order": "none"}, "notes_on_the_results": {"notes": ["By Löwdin's projections, Sb's valence shell holds 1.63 s and 3.11 p electrons, of which the p orbital along the axis of Vzz holds 1.03 electrons, and the two across it 1.04 each on average. These counts move charge from anions to cations, so they compare only between sites with like neighbours, and to about 0.03 electron. In our tests an imbalance of under 0.2 electron followed the gradient poorly. In a few test crystals an s electron was worth about −19 mm/s of shift, and a p electron +1."]}, "run_times": {"this_property": ["r²SCAN single point with electric field gradients (16 atoms, 726 k-points): 25 s on 16 vCPUs (AMD EPYC).", "r²SCAN single point with electric field gradients (16 atoms, 392 k-points): 44 s on 4 vCPUs (Intel Xeon).", "r²SCAN single point (16 atoms, 864 k-points): 28 s on 16 vCPUs (AMD EPYC).", "Together these used 17 vCPU-minutes."]}}